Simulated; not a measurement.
{"film": "amorphous Ta₃N₅", "guest": "Cr", "method": "Plane-wave PAW DFT in our DFT code, at Γ, in fixed periodic cells with one added atom of the guest. Many starts were proposed by a learned potential, and r²SCAN found every structure here, with a cutoff of 330 eV, coarse grids and a held total spin. Energies are single points at those structures, with a free spin and the program's search for lower electronic states, in r²SCAN, r²SCAN+rVV10 and PBEsol at 570 eV, and in HSE06 and DD-PBE0 at 510 eV. (The cutoffs are smooth, and the program's warnings quote their upper ends, 10% higher.) Another method may prefer another site, spin or path than r²SCAN's. DD-PBE0 is PBE0 with 1/ε∞ of exact exchange, here 0.11. A full shell with a wide gap was tested for a magnetic state only in r²SCAN. There is no spin–orbit coupling, and no thermal or zero-point term. A cell's highest filled and lowest empty Kohn–Sham levels are given where they lie at the guest, shifted for its images, which can put them outside the gap.", "cells": "The film is modelled by 5 periodic cells, with no surface, which were chosen from 8 for a low energy and a wide gap. They were quenched from the melt, with springs to keep hot anions from pairing: 3 by the learned potential NEP89, under 1 GPa, at a median of about 40 K/ps and 2 by the learned potential PET-MAD-S 1.6 at a median of about 300 K/ps. The learned potential PET-MAD-S 1.6 then annealed each briefly and kept whichever of 230 or more local disturbances lowered it, and r²SCAN+rVV10 relaxed it to zero stress. This record uses 2 of them.", "check_against_measurements": "We found no measured energy of solution or charge level to check these against. Ten ions' bonds in silica, two silicate glasses and As₂Se₃ were a mean of 3.7% from those in X-ray absorption, and mostly too long, which missed our mark of 3%. The measured ions have compensating charges nearby, which these lack, and six are in a glass of another composition.", "known_errors": "Cells scatter by a median 0.14 eV, and in 10 trials another seed's first search moved the stablest energy by a mean of 0.15 eV (each about 6% of a typical one), and at worst by 0.65 eV. In cells four times as large, 9 energies at charge +1 moved by a mean of 0.02 eV (about 1%), 16 at +2 by 0.10 eV (2%), and 10 at higher charges by 0.25 eV (5%), and at worst by 0.53 eV. About a tenth of charged sites have a potential that is centred away from the guest, and can be further off. VASP's r²SCAN, at the same structures, differed from 21 energies of solution by a mean of 0.04 eV (1.5%). A search twice as hard found a site over 0.1 eV lower for 16 of 81 charges, and ended that much higher for 3. Real films have rarer and deeper sites, and other defects, than a few small cells do, and their density may differ.", "film_alone": {"atoms_in_a_cell": {"N": 70, "Ta": 42}, "density_g_per_cm3": 10.28, "r²SCAN_permittivity_at_Γ_as_a_median_of_three_cells": {"static": 42.15, "optical": 8.98}, "gap_at_Γ_eV": {"r²SCAN": 1.71, "r²SCAN+rVV10": 1.7, "PBEsol": 1.41, "HSE06": 2.33, "DD-PBE0": 2.14}}, "definitions": "An energy of solution is that of moving one atom from its own crystal (antiferromagnetic bcc Cr, relaxed in each semilocal method on a dense mesh), or from the vacuum, to the lowest site found in a cell. Any electrons go to or from the middle of that method's gap. A real contact sets another Fermi level, and each eV higher adds the charge × 1 eV, so a negative energy needn't mean that the metal dissolves. A charge is the whole cell's, and needn't be the guest's oxidation state. Its images are corrected by Kumagai and Oba's scheme. Charges from 0 to +4 were tried. A learned potential relaxed over 100 starts in a cell, in its voids and its bonds, and at each charge r²SCAN relaxed the lowest few and some others. The guest replaces no atom, so a slow reaction with the film could end lower. A charge has values only if r²SCAN leaves no loose electron, hole or spin in the film in at least half of the cells, though the film's own bonds may take up or give a pair of electrons. A level under 0 or over the gap lies in a band. Two of the film's atoms count as bonded up to 0.33 Å over their covalent radii's sum, unless both are Si, Ge, B or P and they share two or more N, O or C neighbours. A bond is listed as broken or made only if their distance also changes by over 0.5 Å, and a metal's contacts with metals, Si or Ge aren't listed.", "stablest_charge_at_mid-gap": {"r²SCAN": "+3", "r²SCAN+rVV10": "+3", "PBEsol": "+3", "HSE06": "+3", "DD-PBE0": "+3"}, "its_mean_energy_of_solution_eV": {"from_its_crystal": {"r²SCAN": -2.62, "r²SCAN+rVV10": -2.77, "PBEsol": -2.12}, "from_the_free_atom": {"r²SCAN": -6.11, "r²SCAN+rVV10": -6.52, "PBEsol": -6.87, "HSE06": -5.92, "DD-PBE0": -5.91}}, "references'_moments_μB": {"the_free_atom": 6.0, "an_atom_of_its_crystal": {"r²SCAN": 2.4, "r²SCAN+rVV10": 2.4, "PBEsol": 0.0}}, "mean_charge_levels_over_the_valence_edge_eV": {"r²SCAN": {"+3/+2": 1.26}, "r²SCAN+rVV10": {"+4/+3": 0.45, "+3/+2": 1.25}, "PBEsol": {"+4/+3": 0.45, "+3/+2": 1.16}, "HSE06": {"+4/+3": 0.56, "+3/+2": 1.63}, "DD-PBE0": {"+4/+3": 0.72, "+3/+2": 1.48}}, "methods_agree_on": {"the_stablest_charge": true, "the_sign_from_its_crystal": true, "the_sign_from_the_free_atom": true}, "by_charge": {"+2": {"mean_from_its_crystal_eV": {"r²SCAN": -2.21, "r²SCAN+rVV10": -2.37, "PBEsol": -1.67}, "mean_from_the_free_atom_eV": {"r²SCAN": -5.7, "r²SCAN+rVV10": -6.12, "PBEsol": -6.41, "HSE06": -5.46, "DD-PBE0": -5.5}, "r²SCAN_lowest_sites": {"cell 1": {"from_its_crystal_eV": -2.06, "charge_correction_in_that_eV": 0.26, "film's_bonds_changed": "none", "neighbours_Å": "N 2.10, N 2.11, N 2.15, N 2.23", "guest's_Bader_charge_e": 1.39, "cell's_moment_μB": 4.0, "guest's_Hirshfeld_moment_μB": 3.5, "highest_filled_level": {"over_the_film's_valence_edge_eV": 0.46, "share_on_the_guest": 0.58}, "atoms_within_3.6_Å_of_the_guest_xyz": "N -1.90 -0.84 -0.30; N -1.18 1.66 -0.57; N -0.01 -1.07 1.86; N 2.04 0.60 -0.67; Ta -2.70 0.83 0.45; N -0.64 -3.01 -0.27; N -2.06 0.99 2.25; Ta 0.71 -2.83 1.36; Ta -1.91 -1.84 -2.13; N 2.13 -2.64 -0.36; Ta 3.19 -1.05 -0.68; N -0.03 -2.07 -2.76; N 1.61 2.84 1.24; Ta -0.72 3.04 -1.74"}, "cell 2": {"from_its_crystal_eV": -2.36, "charge_correction_in_that_eV": 0.14, "film's_bonds_changed": {"broken": {"Ta–N": 12}, "made": {"Ta–N": 13}}, "neighbours_Å": "N 1.95, N 1.96, N 2.00, N 2.00, N 2.15", "guest's_Bader_charge_e": 1.6, "cell's_moment_μB": 4.0, "guest's_Hirshfeld_moment_μB": 2.55, "atoms_within_3.6_Å_of_the_guest_xyz": "N 0.15 -1.76 0.82; N 1.20 1.31 0.82; N -0.47 1.70 -0.95; N 1.04 -0.88 -1.47; N -1.31 0.84 1.48; Ta 0.34 0.95 2.62; Ta -2.35 1.58 -0.16; Ta 1.99 -2.12 0.05; N -3.09 -0.42 0.04; N 2.78 -0.79 1.20; Ta 1.37 2.72 -0.72; Ta 0.26 -2.42 -2.54; N 0.49 -0.84 3.38; Ta 1.79 0.16 -3.05; N -2.63 0.94 -2.25; Ta -0.28 -2.55 2.51"}}}, "+3": {"mean_from_its_crystal_eV": {"r²SCAN": -2.62, "r²SCAN+rVV10": -2.77, "PBEsol": -2.12}, "mean_from_the_free_atom_eV": {"r²SCAN": -6.11, "r²SCAN+rVV10": -6.52, "PBEsol": -6.87, "HSE06": -5.92, "DD-PBE0": -5.91}, "r²SCAN_lowest_sites": {"cell 1": {"from_its_crystal_eV": -2.32, "charge_correction_in_that_eV": 0.37, "film's_bonds_changed": {"broken": {"Ta–N": 2}, "made": {"Ta–N": 1}}, "neighbours_Å": "N 1.91, N 2.04, N 2.15, N 2.16, N 2.22", "guest's_Bader_charge_e": 1.62, "cell's_moment_μB": 3.0, "guest's_Hirshfeld_moment_μB": 2.72, "atoms_within_3.6_Å_of_the_guest_xyz": "N -0.63 -1.77 0.34; N -2.00 0.39 -0.04; N -0.18 0.17 2.13; N -0.20 -0.55 -2.08; N 1.94 -1.07 -0.21; Ta 0.42 -1.74 2.25; Ta -2.19 -0.43 -1.91; N 2.04 2.07 -0.51; Ta -2.62 -1.26 1.26; Ta 1.51 -1.54 -2.33; Ta 3.12 0.42 -0.50; N -1.49 3.13 -0.40; Ta -0.96 -3.25 -0.88; Ta -2.73 2.16 0.68"}, "cell 2": {"from_its_crystal_eV": -2.92, "charge_correction_in_that_eV": 0.26, "film's_bonds_changed": {"broken": {"Ta–N": 12}, "made": {"Ta–N": 13}}, "neighbours_Å": "N 1.95, N 1.96, N 2.00, N 2.00, N 2.17", "guest's_Bader_charge_e": 1.61, "cell's_moment_μB": 3.0, "guest's_Hirshfeld_moment_μB": 2.55, "highest_filled_level": {"over_the_film's_valence_edge_eV": -0.09, "share_on_the_guest": 0.37}, "atoms_within_3.6_Å_of_the_guest_xyz": "N 0.17 -1.75 0.82; N 1.20 1.31 0.82; N -0.46 1.70 -0.95; N 1.05 -0.87 -1.46; N -1.32 0.86 1.50; Ta 0.35 0.95 2.63; Ta -2.35 1.60 -0.17; Ta 2.01 -2.12 0.05; N -3.09 -0.41 0.03; Ta 1.37 2.73 -0.72; N 2.80 -0.79 1.21; Ta 0.27 -2.42 -2.53; N 0.50 -0.83 3.38; Ta 1.80 0.17 -3.05; N -2.61 0.94 -2.26; Ta -0.27 -2.55 2.51"}}}, "+4": {"mean_from_its_crystal_eV": {"r²SCAN+rVV10": -2.38, "PBEsol": -1.86}, "mean_from_the_free_atom_eV": {"r²SCAN": -5.69, "r²SCAN+rVV10": -6.13, "PBEsol": -6.61, "HSE06": -5.31, "DD-PBE0": -5.56}, "r²SCAN_lowest_sites": {"cell 1": {"charge_correction_in_that_eV": 0.59, "film's_bonds_changed": {"broken": {"Ta–N": 3}, "made": {"Ta–N": 1}}, "neighbours_Å": "N 1.91, N 1.91, N 2.04, N 2.20, N 2.29", "guest's_Bader_charge_e": 1.67, "cell's_moment_μB": 2.0, "guest's_Hirshfeld_moment_μB": 2.44, "lowest_empty_level": {"over_the_film's_valence_edge_eV": 0.55, "share_on_the_guest": 0.2}, "atoms_within_3.6_Å_of_the_guest_xyz": "N -0.10 0.19 1.89; N -0.63 -1.78 0.22; N -2.00 0.37 -0.14; N 1.90 -1.06 -0.35; N -0.22 -0.55 -2.21; Ta 0.43 -1.83 2.13; N 2.04 2.07 -0.65; Ta -2.19 -0.44 -2.03; Ta -2.67 -1.30 1.10; Ta 3.10 0.42 -0.64; Ta 1.49 -1.53 -2.47; N -1.49 3.11 -0.51; Ta -2.73 2.15 0.57; Ta -0.96 -3.26 -1.01"}, "cell 2": {"from_its_crystal_eV": -2.82, "charge_correction_in_that_eV": 0.49, "film's_bonds_changed": {"broken": {"Ta–N": 5}, "made": {"Ta–N": 5}}, "neighbours_Å": "N 1.83, N 1.88, N 1.92, N 2.03, N 2.06", "guest's_Bader_charge_e": 1.79, "cell's_moment_μB": 2.0, "guest's_Hirshfeld_moment_μB": 1.88, "highest_filled_level": {"over_the_film's_valence_edge_eV": 0.04, "share_on_the_guest": 0.5}}}}}, "charges_with_no_value": {"0": "In r²SCAN an electron lies in the film, away from the guest, in most or all of the cells.", "+1": "In r²SCAN an electron lies in the film, away from the guest, in most or all of the cells."}, "doubts": ["Some of these results are doubtful; see the notes after them."], "notes_on_the_results": {"doubts": ["At charge +2 in cell 2, in r²SCAN, r²SCAN+rVV10, PBEsol, HSE06 and DD-PBE0, an electron lies in the film, away from the guest.", "At charge +2 in cell 2, the film ends 0.48 eV lower in r²SCAN once the guest is taken out again, and that gain isn't counted.", "At charge +2, the cells' sites rank quite differently in PBEsol than in r²SCAN, so the mean there is probably too high, and its levels unsure.", "At charge +3 in cell 2, the film ends 0.48 eV lower in r²SCAN once the guest is taken out again, and that gain isn't counted.", "At charge +4 in cell 1, the program questions the state or energy in PBEsol (changed_orbitals)."]}, "run_times": ["the guest's starting places, by geometry alone, 2 runs: 8 to 13 s each on 4 vCPUs (AMD EPYC 9755).", "relaxations with a learned potential, and not DFT, 20 runs (113 atoms): 6 to 19 s each on one shared H100.", "relaxations at each charge, in r²SCAN at the searches' cutoff, in our DFT code, 2 runs (113 atoms): 249 to 269 s each on one H100.", "single points in r²SCAN, then r²SCAN+rVV10, then PBEsol, with the search for lower states, in our DFT code, 8 runs (112 to 113 atoms): 168 to 935 s each on 8 vCPUs (AMD EPYC, AMD EPYC 9755).", "single points in HSE06, then DD-PBE0, with the search for lower states, in our DFT code, 2 runs (112 atoms): 21 to 22 s each on one H200.", "single points in HSE06, then DD-PBE0, with the search for lower states, in our DFT code, 6 runs (113 atoms): 34 to 49 s each on one H100.", "relaxations of the film with the guest taken out, in r²SCAN at the searches' cutoff, in our DFT code, 2 runs (112 atoms): 423 to 569 s each on 4 vCPUs (AMD EPYC 9755).", "relaxations at each charge, in r²SCAN at the searches' cutoff, in our DFT code (113 atoms): 778 s on 4 vCPUs (AMD EPYC 9755).", "single points in r²SCAN, with the search for lower states, in our DFT code (112 atoms): 338 s on 8 vCPUs (AMD EPYC 9755).", "the free atom in r²SCAN, in our DFT code (1 atoms): 26 s on 8 vCPUs (AMD EPYC).", "the free atom in r²SCAN+rVV10, in our DFT code (1 atoms): 35 s on 8 vCPUs (AMD EPYC).", "the free atom in PBEsol, in our DFT code (1 atoms): 19 s on 8 vCPUs (AMD EPYC).", "the free atom in HSE06, in our DFT code (1 atoms): 29 s on 8 vCPUs (AMD EPYC).", "the free atom in DD-PBE0, in our DFT code (1 atoms): 47 s on 8 vCPUs (AMD EPYC 9755).", "the guest's own crystal, relaxed in r²SCAN, in our DFT code (2 atoms): 11 s on 8 vCPUs (AMD EPYC).", "the guest's own crystal, relaxed in r²SCAN+rVV10, in our DFT code (2 atoms): 11 s on 8 vCPUs (AMD EPYC).", "the guest's own crystal, relaxed in PBEsol, in our DFT code (2 atoms): 16 s on 8 vCPUs (AMD EPYC)."]}